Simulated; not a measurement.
{"formula": "TlAgFeCl5", "space_group": "C2/c", "property": "magnetic ground state among collinear orders", "method": {"name": "r²SCAN+U+rVV10 (U = 2.5 eV on Fe)", "program": "dft", "known_error": "On oxides and halides with a U in our tests, it told rightly whether a magnet has a net moment or is an antiferromagnet in 158 of 184, missed measured ordered moments by 0.3 μB on average, and gave an order to 10 of 11 that really have none. Its competing phases and elements may have used any of our builds. Put on one zero, their energies agreed within 0.13 meV per atom in nine of ten, but about one magnetic run in fifty ended in another state."}, "notes": ["The moments are spins alone, and a site's is that within a sphere whose radius is about 0.4 of its atom's shortest bond.", "A label such as Cl2 counts that element's sites, in the structure's order.", "The values with spin–orbit coupling rest on a further run, with no atom moved and the spins started along c. All the others leave it out.", "In our tests on five chlorides and bromides, the gap in r²SCAN with a U was up to 1.5 eV too narrow."], "caution": "Some of these results are doubtful; see the notes after them.", "values": {"magnetic_order": "antiferromagnetic", "kind_of_order_is_decided_in_this_method": true, "net_moment_μB_per_formula_unit": 0.0, "site_moments_μB": {"Ag": [0.04, -0.04, 0.0], "Fe": [3.87, -3.87], "Cl2": [0.13, -0.13], "Cl3": [0.14, -0.14]}, "with_spin_orbit": {"sizes_of_spin_moments_μB": {"Fe": 3.87}}, "without_it_on_the_same_k_points": {"sizes_of_spin_moments_μB": {"Fe": 3.87}}, "list_of_orders": [{"order": "the ground state's order (spins opposed in none of the Fe–Fe pairs at 5.30 Å and half at 6.05 Å)", "energy_meV_per_magnetic_atom": -1.9}, {"order": "spins opposed in half of the Fe–Fe pairs at 5.30 Å and none at 6.05 Å", "energy_meV_per_magnetic_atom": -1.4}, {"order": "spins opposed in all of the Fe–Fe pairs at 5.30 Å and all at 6.05 Å", "energy_meV_per_magnetic_atom": -1.3}, {"order": "spins opposed in all of the Fe–Fe pairs at 5.30 Å and half at 6.05 Å", "energy_meV_per_magnetic_atom": -1.2}, {"order": "parallel spins", "energy_meV_per_magnetic_atom": 0}]}, "structure": {"cell": {"a": 8.967, "b": 12.183, "c": 8.688, "beta": 111.7}, "sites": [["Tl", "4e", 0, 0.3358, 0.25], ["Ag", "4a", 0, 0, 0], ["Fe", "4e", 0, 0.673, 0.25], ["Cl", "4e", 0, 0.0892, 0.25], ["Cl", "8f", 0.1268, 0.2209, 0.6308], ["Cl", "8f", 0.1678, 0.4293, 0.9499]], "relaxed_in": "r²SCAN+U+rVV10 (U = 2.5 eV on Fe)", "starting_structure": "a calculated one from the Alexandria database"}, "ground_state": {"method": "r²SCAN+U+rVV10", "program": "dft", "energy_above_hull_meV_per_atom": 33}, "notes_on_the_results": {"notes": ["By their coarse meshes of k-points, the list's energies can be several meV off.", "Spins are parallel out to 5.30 Å, and opposed in half of the Fe–Fe pairs at 6.05 Å and in all at 7.54 Å. The spins form (1 1 −1) layers 1.0 to 5.3 Å apart, two up and two down.", "This is the lowest state found from ten collinear starts. The list's distances and energies, per Fe, are from rougher runs with fewer k-points, on the structure relaxed from parallel spins. With the full k-points, and relaxed only where that promised a gain, this state lies 1.9 meV per Fe below parallel spins. Relaxing this order promised next to no gain, so its structure is the one to which the parallel start relaxed. The list leaves out further states, from −1.0 up."]}}